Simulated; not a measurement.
{"material": "amorphous Ge₃₅S₆₅", "nominal_atomic_percent": {"Ge": 35.0, "S": 65.0}, "how_its_cells_were_made": "A learned potential (a NEP) cooled 6 melts of about 100 atoms (starting temperature 1200 K) at 0.7 K/ps, under 0.3 GPa, and another, PET-MAD, annealed them. VASP, in r²SCAN+rVV10 without spin, then relaxed each glass's atoms and volume at 0 K. The melts were cooled under a load, which was chosen to bring six trial glasses near their measured densities. So fast a quench leaves more disorder than a real glass has, and the composition may really crystallise or unmix.", "cell": "Number 5 of 6. One cell's values scatter about the glass's.", "atoms_in_the_cell": {"Ge": 35, "S": 65}, "structure": {"method": "A learned potential's quench, last relaxed in r²SCAN+rVV10 by our DFT code.", "cubic_cell_side_angstrom": 14.056, "positions_angstrom": {"Ge": [[13.1, 7.53, 11.79], [5.08, 12.44, 0.54], [3.64, 4.26, 7.96], [13.67, 9.15, 2.35], [1.58, 9.17, 13.27], [5.17, 8.94, 0.59], [4.9, 3.55, 4.48], [10.44, 9.71, 11.81], [1.76, 4.99, 5.34], [7.29, 0.14, 12.48], [7.48, 7.54, 12.39], [1.95, 9.85, 5.13], [11.82, 5.57, 9.31], [12.09, 4.2, 11.39], [1.95, 7.1, 3.38], [2.33, 0.21, 13.12], [1.53, 1.84, 5.25], [0.24, 1.86, 9.38], [9.27, 9.31, 6.27], [6.85, 7.88, 6.63], [13.18, 0.12, 0.8], [5.52, 5.42, 0.18], [11.33, 11.51, 2.7], [10.59, 1.44, 12.96], [9.27, 12.74, 5.2], [12.59, 3.57, 6.7], [0.48, 12.33, 3.31], [1.91, 13.06, 9.82], [9.86, 12.56, 11.28], [6.78, 1.08, 5.72], [3.08, 10.79, 8.39], [9.38, 2.15, 5.65], [4.91, 5.66, 10.77], [9.54, 5.91, 6.67], [5.03, 1.87, 0.3]], "S": [[7.39, 5.76, 6.09], [4.65, 1.48, 5.65], [11.45, 9.29, 2.33], [0.81, 10.88, 1.68], [10.58, 4.1, 5.46], [0.55, 0.36, 2.53], [10.75, 7.62, 5.87], [9.36, 11.23, 13.0], [11.94, 1.96, 0.65], [6.31, 4.28, 9.69], [2.17, 10.92, 10.43], [0.19, 13.8, 12.93], [10.74, 0.4, 5.47], [0.15, 8.55, 4.51], [5.92, 1.89, 12.32], [7.99, 2.07, 7.36], [3.21, 12.96, 7.96], [3.05, 0.5, 11.04], [8.29, 8.65, 8.15], [1.63, 9.48, 7.3], [7.48, 9.23, 4.93], [7.27, 9.08, 13.95], [5.72, 0.21, 1.66], [3.96, 5.07, 12.7], [4.94, 6.97, 1.74], [5.17, 10.02, 8.2], [3.48, 8.75, 4.02], [12.13, 2.12, 8.24], [1.72, 3.36, 7.22], [3.89, 8.94, 12.9], [4.8, 8.1, 7.43], [7.55, 5.53, 13.35], [2.92, 12.4, 0.08], [12.3, 7.72, 9.72], [13.64, 3.2, 4.79], [12.66, 11.94, 4.43], [13.7, 2.77, 11.54], [2.05, 12.09, 4.85], [9.46, 7.73, 11.41], [10.63, 10.95, 9.95], [6.18, 12.28, 12.7], [12.28, 5.8, 12.94], [9.66, 5.25, 8.76], [13.11, 5.56, 7.48], [1.24, 7.49, 11.74], [5.23, 10.73, 1.98], [0.64, 7.54, 1.27], [8.15, 13.78, 10.47], [4.21, 5.35, 6.11], [7.12, 12.93, 5.76], [5.04, 2.84, 8.95], [10.29, 11.25, 6.54], [2.82, 2.05, 0.2], [7.91, 2.02, 3.99], [5.72, 3.62, 1.5], [10.05, 3.3, 11.87], [11.52, 14.0, 11.6], [6.05, 7.57, 10.67], [8.82, 0.58, 14.05], [9.19, 11.97, 3.11], [2.59, 3.4, 3.76], [12.43, 9.41, 12.8], [13.89, 13.55, 9.45], [3.05, 5.73, 9.52], [11.85, 12.4, 0.73]]}}, "density": {"method": "The volume that VASP's r²SCAN+rVV10 gave after the learned potential's quench.", "known_error": "It was about 4% under the measured density in 32 chalcogenide glasses and films.", "g_per_cm3": 2.77}, "thermal_conductivity": {"method": "Calculated by the harmonic theory of Allen and Feldman, in r²SCAN+rVV10 without spin, by our plane-wave PAW DFT code. That relaxed the cell's atoms again at its volume, to 0.003 eV/Å, and found its force constants by perturbation theory, at 300 eV and Γ. They were interpolated to 4×4×4 wavevectors, with the long-ranged forces of the Born charges. A mode's diffusivity sums its couplings to the others by the heat flux, and we gave that sum's delta function a Gaussian's standard deviation of 0.6 meV, which is four spacings of the lower half of the modes. The modes have Bose–Einstein statistics, and the structure is frozen at every temperature. Anharmonicity, the long free paths of sound waves, any electrons' heat and a film's interfaces are left out.", "known_error": "It usually reads low, and it failed its check on changes. For about 35 chalcogenide glasses and films at room temperature, it gave a median of about 0.75 of the measured value, and 0.6 to 1.15 for eight in ten. Most bulk selenides read about 0.7, as did Ge₂Sb₂Te₅, the best-measured film, while one laboratory's films and two Te-rich glasses mostly read high. It followed the changes among bulk Ge–Ga–Se glasses, but among like tellurides it did worse than assuming none. Other temperatures are unchecked, and many such glasses soften or crystallise below 600 K.", "at_300_k_w_per_m_k": 0.237, "along_x_y_and_z_at_300_k_w_per_m_k": [0.256, 0.288, 0.167], "by_temperature_w_per_m_k": {"100 K": 0.187, "150 K": 0.211, "200 K": 0.224, "250 K": 0.232, "300 K": 0.237, "400 K": 0.242, "500 K": 0.245, "600 K": 0.247}}, "dielectric_response": {"method": "Perturbation theory in r²SCAN+rVV10 by our DFT code, on one shifted k-point, with the ions' part from the harmonic modes at Γ. One soft mode can dominate that part in a cell.", "known_error": "These weren't checked against measurements, and defect levels in a quenched cell's gap can inflate them. In 99 chalcogenide cells the electronic constant was a median 6% above that of a method in VASP, and the static one 9%.", "electronic_dielectric_constant": 4.86, "static_dielectric_constant": 7.86, "mean_born_charges_e": {"Ge": 2.5, "S": -1.35}}, "run_times": ["r²SCAN+rVV10 relaxation, perturbation theory with a field and Allen–Feldman sums in our DFT code (100 atoms): 605 s on 16 vCPUs (AMD EPYC)."]}